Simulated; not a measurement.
{"formula": "Yb2Ti2O7", "space_group": "Fd-3m", "property": "relaxed structure and ground state", "method": {"name": "optB86b-vdW", "program": "VASP 6.6.1", "in_general": "The crystal is relaxed with density functional theory in VASP, a plane-wave PAW code, using optB86b-vdW, a nonlocal van der Waals functional, with spin. DFT starts from a learned potential's guess (PET-MAD or PET-OMat) where that lies near the starting structure, and from the starting structure too where the guess goes far. A few collinear magnetic orders are tried wherever a moment survives, and the relaxation keeps the starting symmetry unless such an order lowers it. All this is at 0 K, for perfectly ordered crystals, without zero-point energy, spin–orbit coupling or a Hubbard U. VASP gives the energies, forces and stresses, and our own optimiser moves the atoms and the cell, with the stress corrected for the finite cutoff.", "caveats": ["The ground state's runs didn't search the filling of the open d or f shell, so a state of lower energy, perhaps with a gap, may have been missed."]}, "notes": ["Yb's 4f electrons are in the valence. Functionals often place such levels poorly, and we haven't tested optB86b-vdW on them."], "structure": {"origin_choice": 2, "cell": {"a": 10.055}, "sites": [["Yb", "16c", 0, 0, 0], ["Ti", "16d", 0.5, 0.5, 0.5], ["O", "8a", 0.125, 0.125, 0.125], ["O", "48f", 0.4195, 0.125, 0.125]], "relaxed_in": "optB86b-vdW", "starting_structure": "a measured one from the Crystallography Open Database", "before_relaxation": {"space_group": "Fd-3m", "origin_choice": 2, "cell": {"a": 10.034}, "sites": [["Yb", "16c", 0, 0, 0], ["Ti", "16d", 0.5, 0.5, 0.5], ["O", "8a", 0.125, 0.125, 0.125], ["O", "48f", 0.419, 0.125, 0.125]]}}, "values": {"volume_Å3_per_atom": 11.55, "density_g_per_cm3": 7.24, "formation_energy_eV_per_atom": -3.256, "band_gap_eV": 0.0, "magnetic_order": "ferromagnetic", "net_spin_moment_μB_per_formula_unit": 2.0, "largest_atomic_spin_moment_μB": 0.77}, "measured": ["Measured at 293 K: a = 10.034 Å (Uno et al., Journal of the Ceramic Society of Japan 126, 341, 2018; COD 1549366). The relaxed volume is 0.6% larger. In the measured cell, the relaxed fractional coordinates put every atom within 0.01 Å of its measured place."], "notes_on_the_results": {"notes": ["Relaxed Yb₂Ti₂O₇: space group Fd-3m, 22 atoms in the primitive cell, 11.55 Å³ per atom, 7.24 g/cm³", "Neighbours: Yb has 8 O (2 at 2.18 and 6 at 2.46 Å, the nearest two 180° apart). Ti has 6 O at 1.95 Å [TiO₆ octahedron, angles 83 to 97°]. O1 has 4 Yb at 2.18 Å. O2 has 2 Ti at 1.95 Å (131° apart) and 2 Yb at 2.46 Å. The shortest Yb–Yb distance is 3.55 Å, Yb–Ti 3.55 Å and Ti–Ti 3.55 Å.", "Formation energy: −3.256 eV per atom, from fcc Yb (space group Fm-3m), ω-Ti (space group P6/mmm; optB86b-vdW puts this form 11 meV per atom lower than hcp Ti) and O₂ molecules.", "Magnetism: ferromagnetic, with a net moment of 2.00 μB per formula unit (μ₀M = 0.184 T). The moments within atomic spheres, whose radii are about 0.4 of each atom's shortest bond and so grow with it, are Yb 0.77, O1 0.12, O2 0.06 μB.", "This is the lowest state found from 15 collinear starts. On the structure relaxed from parallel spins, rougher runs with fewer k-points give the states these energies in meV per Yb, by the share of Yb–Yb pairs that are opposed: parallel, 0; 1/3 at 3.55 Å and 2/3 at 6.16 Å, +7.6; half at 3.55 Å and half at 6.16 Å, +10.0; 2/3 at 3.55 Å and 1/3 at 6.16 Å, +12.1. With the full k-points, and relaxed only where that promised a gain, the best other state lies 7.7 meV per Yb higher. The list leaves out further states, from +12.3 up.", "Band gap (optB86b-vdW): none, so it is a metal. The density of states at the Fermi level, averaged over about 0.1 eV, is 0.89 per eV per atom. Its spin polarisation is 100%, in favour of the minority spin. It is a half-metal: the majority spin has a gap of 2.74 eV, with the Fermi level 0.25 eV above the gap's lower edge."]}, "run_times": {"this_calculation": ["VASP, optB86b-vdW single point, 18 runs: from 3.1 min (22 atoms, 16 k-points, spin-polarised, light settings) to 4.1 h (44 atoms, 32 k-points, spin-polarised, light settings) on 32 vCPUs, summing to 12 h.", "The learned potential PET-OMat, finite-difference Hessian to precondition DFT's relaxation (22 atoms): 8 s on 4 vCPUs (Intel Xeon).", "VASP, optB86b-vdW relaxation (22 atoms, 4×4×4 k-mesh, spin-polarised, 5 steps): 18 min on 32 vCPUs (AMD EPYC).", "VASP, optB86b-vdW single point with band energies (22 atoms, 6×6×6 k-mesh, bands at 38 k-points, spin-polarised): 25 min on 32 vCPUs (AMD EPYC).", "Together these used 417 vCPU-hours."]}}